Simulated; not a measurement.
{"formula": "TaCoNi2", "space_group": "I4/mmm", "property": "relaxed structure and formation energy", "method": {"name": "r²SCAN", "program": "dft", "known_error": "On magnetic metals in our tests, it missed measured formation enthalpies by 0.08 eV per atom and volumes by 2% on average. Its competing phases and elements may have used any of our builds. Put on one zero, their energies agreed within 0.13 meV per atom in nine of ten, but about one magnetic run in fifty ended in another state."}, "notes": ["A learned potential took the relaxation's first steps, and DFT finished it. No distortion of lower symmetry was looked for, except any that an order of spins or orbitals brings, so the crystal may be unstable against one.", "The values with spin–orbit coupling rest on a further run, with no atom moved and the spins started along c. All the others leave it out.", "The hull is built from a list of measured and predicted phases of these elements, in the same method. Most of those were relaxed by a learned potential and then loosely by DFT, which in a few left the potential's cell as it was.", "In our tests the cohesive energies of 22 transition metals missed by 0.4 eV per atom on average, and a compound carries its elements' errors in proportion.", "The states at the Fermi level are averaged over about 0.1 eV.", "The formation energy is relative to bcc Ta, ferromagnetic fcc Co (lower in r²SCAN than its usual form) and ferromagnetic fcc Ni.", "r²SCAN puts the magnetic metals Cr, Fe and Co too low in energy beside many of their compounds, so one that has been made can seem unstable, most of all where that element is among its competing phases. In our tests, the formation energies of CoSb, Co₂P, Zr₂Co, HfCo₂, FeGe, FeSi and Cr₃Si lay about 0.1 to 0.2 eV per atom above measured ones, but those of Pt's alloys with Cr or Fe (CrPt₃, FePt, FePt₃ and Fe₃Pt) lay about as far below.", "r²SCAN can give a metal moments that are too large, or that the real one lacks, and can choose the wrong order."], "caution": "Some of these results are doubtful; see the notes after them.", "structure": {"cell": {"a": 3.59, "c": 7.489}, "sites": [["Ta", "2a", 0, 0, 0], ["Co", "2b", 0, 0, 0.5], ["Ni", "4d", 0, 0.5, 0.25]], "relaxed_in": "r²SCAN", "before_relaxation": {"source": "a calculated one from the Alexandria database", "space_group": "I4/mmm", "cell": {"a": 3.605, "c": 7.576}, "sites": [["Ta", "2a", 0, 0, 0], ["Co", "2b", 0, 0, 0.5], ["Ni", "4d", 0, 0.5, 0.25]]}}, "values": {"formation_energy_eV_per_atom": -0.229, "energy_above_hull_meV_per_atom": 39, "cohesive_energy_eV_per_atom": 5.73, "band_gap_eV": 0.0, "states_at_fermi_level_per_eV_per_atom": 0.4, "unenhanced_sommerfeld_coefficient_mJ_per_K2_per_mol_of_atoms": 0.94, "density_g_per_cm3": 12.29, "volume_Å3_per_atom": 12.06, "magnetic_order": "antiferromagnetic", "kind_of_order_is_decided_in_this_method": true, "net_moment_μB_per_formula_unit": 0.0, "formation_energy_with_spin_orbit_eV_per_atom": -0.234, "band_gap_with_spin_orbit_eV": 0.0, "states_at_fermi_level_with_spin_orbit_per_eV_per_atom": 0.4, "dimensions_of_bonding": 3, "is_polar": false, "nearest_neighbours_Å": {"Ni–Ni": 2.54, "Ta–Co": 2.54}, "neighbours": {"Ta": "4 Co at 2.54 Å and 8 Ni at 2.59 Å [cuboctahedron]", "Co": "4 Ta at 2.54 Å and 8 Ni at 2.59 Å [cuboctahedron]", "Ni": "4 Ni at 2.54 Å, 4 Ta at 2.59 Å and 4 Co at 2.59 Å [cuboctahedron]"}, "shortest_distances_of_other_pairs_Å": {"Ta–Ta": 3.59, "Co–Co": 3.59}, "lowest_mixture_of_other_formulas": [{"formula": "TaNi3", "space_group": "I4/mmm", "share_of_atoms": 0.5, "formation_energy_eV_per_atom": -0.341, "structure_is_from": "the Materials Project"}, {"formula": "TaCo2Ni", "space_group": "Cmcm", "share_of_atoms": 0.5, "formation_energy_eV_per_atom": -0.194, "structure_is_from": "our own calculations"}], "energy_above_that_mixture_meV_per_atom": 39}, "notes_on_the_results": {"notes": ["Another structure of this formula, one from the Materials Project in space group Amm2, lies 26 meV per atom below the crystal. That structure has a formation energy of −0.255 eV per atom and 11.8 Å³ per atom, and is listed with 8 atoms in its primitive cell. On its own mesh of k-points, that structure's gap is zero in r²SCAN.", "A non-collinear magnetic order, of which none was calculated, is likely to be lower.", "In its magnetic order, a distortion shifts atoms by up to 0.03 Å, which is averaged out in the structure that is given."]}, "run_times": {"relaxation_and_ground_state": ["The learned potential PET-OMat, first guess at the structure, which DFT may not use (4 atoms): 5 s on 4 vCPUs (AMD EPYC).", "r²SCAN single point, 7 runs: from 9 s (4 atoms, 972 k-points, light settings) to 49 s (16 atoms, 243 k-points, spin-polarised, light settings) on 4 vCPUs (Intel Xeon), summing to 2.4 min.", "r²SCAN single point, 6 runs (spin-polarised): from 15 s (8 atoms, 512 k-points, light settings) to 1.9 min (16 atoms, 1,200 k-points) on 16 vCPUs (Intel Xeon), summing to 4.7 min.", "r²SCAN relaxation (4 atoms, 864 k-points, spin-polarised, 4 steps): 23 s on 4 vCPUs (Intel Xeon).", "r²SCAN relaxation, 4 runs (spin-polarised): from 18 s (16 atoms, 192 k-points, 5 steps) to 2.5 min (16 atoms, 1,200 k-points, 5 steps) on 16 vCPUs, summing to 3.7 min.", "r²SCAN single point with band energies (16 atoms, 1,200 k-points, bands at 208 k-points, spin-polarised): 2.4 min on 16 vCPUs (Intel Xeon).", "r²SCAN single point with density of states (16 atoms, 147 k-points, 1,176-point k-mesh for the density of states, spin-polarised): 48 s on 16 vCPUs (Intel Xeon).", "r²SCAN+SOC single point with density of states (16 atoms, 147 k-points, 1,176-point k-mesh for the density of states): 3.6 min on 16 vCPUs (Intel Xeon).", "Together these used 4.2 vCPU-hours."]}}